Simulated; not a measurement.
{"formula": "Y3FeGa3Sn2", "space_group": "P-62m", "property": "relaxed structure and formation energy", "method": {"name": "r²SCAN", "program": "dft", "known_error": "On magnetic metals in our tests, it missed measured formation enthalpies by 0.08 eV per atom and volumes by 2% on average. Its competing phases and elements may have used any of our builds. Put on one zero, their energies agreed within 0.13 meV per atom in nine of ten, but about one magnetic run in fifty ended in another state."}, "notes": ["A learned potential took the relaxation's first steps, and DFT finished it. No distortion of lower symmetry was looked for, except any that an order of spins or orbitals brings, so the crystal may be unstable against one.", "The values with spin–orbit coupling rest on a further run, with no atom moved and the spins started along c. All the others leave it out.", "The hull is built from a list of measured and predicted phases of these elements, in the same method. Most of those were relaxed by a learned potential and then loosely by DFT, which in a few left the potential's cell as it was.", "In our tests the cohesive energies of 22 transition metals missed by 0.4 eV per atom on average, and a compound carries its elements' errors in proportion.", "The states at the Fermi level are averaged over about 0.1 eV.", "Our list of phases has no other structure of this formula, so none was compared.", "r²SCAN puts the magnetic metals Cr, Fe and Co too low in energy beside many of their compounds, so one that has been made can seem unstable, most of all where that element is among its competing phases. In our tests, the formation energies of CoSb, Co₂P, Zr₂Co, HfCo₂, FeGe, FeSi and Cr₃Si lay about 0.1 to 0.2 eV per atom above measured ones, but those of Pt's alloys with Cr or Fe (CrPt₃, FePt, FePt₃ and Fe₃Pt) lay about as far below. r²SCAN puts grey tin, the reference for Sn, about 0.1 eV per atom too far below white tin, the metal (against the real difference in Mehl et al., arXiv:2010.07168). So a metal's formation energy can be about 0.1 eV too high for each Sn atom, as our fit to measured intermetallics also finds, with a wide scatter. That changes its energy above the hull only where elemental Sn is a competing phase.", "r²SCAN can give a metal moments that are too large, or that the real one lacks, and can choose the wrong order."], "caution": "Some of these results are doubtful; see the notes after them.", "values": {"formation_energy_eV_per_atom": -0.559, "energy_above_hull_meV_per_atom": 127, "cohesive_energy_eV_per_atom": 4.12, "band_gap_eV": 0.0, "states_at_fermi_level_per_eV_per_atom": 0.29, "unenhanced_sommerfeld_coefficient_mJ_per_K2_per_mol_of_atoms": 0.67, "density_g_per_cm3": 6.53, "volume_Å3_per_atom": 21.73, "magnetic_order": "antiferromagnetic", "kind_of_order_is_decided_in_this_method": true, "net_moment_μB_per_formula_unit": 0.0, "formation_energy_with_spin_orbit_eV_per_atom": -0.561, "band_gap_with_spin_orbit_eV": 0.0, "states_at_fermi_level_with_spin_orbit_per_eV_per_atom": 0.29, "dimensions_of_bonding": 3, "is_polar": false, "nearest_neighbours_Å": {"Fe–Ga": 2.65, "Y–Fe": 2.79, "Ga–Sn": 2.94}, "neighbours": {"Y": "1 Fe at 2.79 Å, 4 Sn at 3.11 Å and 6 Ga (4 at 3.23 and 2 at 3.61 Å)", "Fe": "6 Ga at 2.65 Å and 3 Y at 2.79 Å", "Ga": "2 Fe at 2.65 Å, 2 Ga at 2.74 Å, 2 Sn at 2.94 Å and 6 Y (4 at 3.23 and 2 at 3.61 Å)", "Sn": "3 Ga at 2.94 Å and 6 Y at 3.11 Å"}, "shortest_distances_of_other_pairs_Å": {"Y–Y": 3.93}, "lowest_mixture_of_other_formulas": [{"formula": "YGa2", "space_group": "P6/mmm", "share_of_atoms": 0.444, "formation_energy_eV_per_atom": -0.773, "structure_is_from": "the Materials Project"}, {"formula": "YSn", "space_group": "Cmcm", "share_of_atoms": 0.296, "formation_energy_eV_per_atom": -0.853, "structure_is_by_analogy": true}, {"formula": "Fe3Ga", "space_group": "Pm-3m", "share_of_atoms": 0.148, "formation_energy_eV_per_atom": -0.126, "structure_is_from": "the Materials Project"}, {"formula": "YSn2", "space_group": "Cmcm", "share_of_atoms": 0.111, "formation_energy_eV_per_atom": -0.639, "structure_is_from": "the Materials Project"}], "energy_above_that_mixture_meV_per_atom": 127}, "structure": {"cell": {"a": 7.282, "c": 4.258}, "sites": [["Y", "3f", 0.3831, 0, 0], ["Fe", "1a", 0, 0, 0], ["Ga", "3g", 0.7827, 0, 0.5], ["Sn", "2d", "1/3", "2/3", 0.5]], "relaxed_in": "r²SCAN", "before_relaxation": {"source": "a calculated one from the Alexandria database", "space_group": "P-62m", "cell": {"a": 7.265, "c": 4.283}, "sites": [["Y", "3f", 0.378, 0, 0], ["Fe", "1a", 0, 0, 0], ["Ga", "3g", 0.7843, 0, 0.5], ["Sn", "2d", "1/3", "2/3", 0.5]]}}, "notes_on_the_results": {"notes": ["The formation energy is relative to hcp Y (ferromagnetic in r²SCAN, unlike the real metal; the moments lower that metal by about 40 meV per Y atom), ferromagnetic bcc Fe, α-Ga and grey Sn.", "In its magnetic order, a distortion shifts atoms by up to 0.02 Å, which is averaged out in the structure that is given.", "It has no gap, as the valence and conduction bands overlap, by at least 0.27 eV.", "With spin–orbit coupling it has no gap, as the valence and conduction bands overlap by at least 0.30 eV. Without it there is none, as they overlap by at least 0.27 eV. The two overlaps come from different k-points, so a change in them needn't all be the coupling's."]}, "run_times": {"relaxation_and_ground_state": ["The learned potential PET-OMat, first guess at the structure, which DFT may not use (9 atoms): 13 s on 4 vCPUs (AMD EPYC).", "r²SCAN single point, 5 runs (spin-polarised): from 31 s (18 atoms, 100 k-points, light settings) to 4.1 min (9 atoms, 588 k-points) on 4 vCPUs, summing to 7.7 min.", "r²SCAN single point (18 atoms, 294 k-points, spin-polarised): 51 s on 16 vCPUs (AMD EPYC).", "r²SCAN relaxation, 3 runs (spin-polarised): from 16 s (9 atoms, 225 k-points, 4 steps) to 90 s (18 atoms, 5×5×5 k-mesh, 6 steps) on 16 vCPUs, summing to 2.1 min.", "r²SCAN single point, 4 runs (9 atoms): from 9 s (200 k-points, light settings) to 20 s (200 k-points, spin-polarised, light settings) on 4 vCPUs, summing to 65 s.", "r²SCAN single point, 4 runs (18 atoms): from 15 s (144 k-points, light settings) to 65 s (144 k-points, spin-polarised, light settings) on 16 vCPUs, summing to 2.8 min.", "r²SCAN relaxation, 2 runs (spin-polarised): 73 s (9 atoms, 225 k-points, 6 steps) and 91 s (18 atoms, 5×5×5 k-mesh, 7 steps) on 16 vCPUs (AMD EPYC).", "r²SCAN single point with band energies, 3 runs (18 atoms, 240 k-points, spin-polarised): from 36 s (bands at 22 k-points) to 85 s (bands at 102 k-points) on 16 vCPUs (AMD EPYC), summing to 3.0 min.", "r²SCAN single point with density of states (18 atoms, 48 k-points, 384-point k-mesh for the density of states, spin-polarised): 53 s on 16 vCPUs (Intel Xeon).", "r²SCAN+SOC single point with density of states (18 atoms, 48 k-points, 384-point k-mesh for the density of states): 78 s on 16 vCPUs (AMD EPYC).", "r²SCAN+SOC single point with band energies (18 atoms, 48 k-points, bands at 11 k-points): 51 s on 16 vCPUs (AMD EPYC).", "Together these used 4.5 vCPU-hours."]}}